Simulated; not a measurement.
{"formula": "ScRh3Al2", "space_group": "P-3m1", "property": "relaxed structure and formation energy", "method": {"name": "r²SCAN", "program": "dft", "known_error": "On alloys and other crystals with few anions or none in our tests, it missed measured formation enthalpies by 0.05 eV per atom and volumes by 1.5% on average. Its competing phases and elements may have used one too. Put on one zero, their energies agreed within 0.13 meV per atom in nine of ten, but about one magnetic run in fifty ended in another state."}, "notes": ["A learned potential took the relaxation's first steps, and DFT finished it. No distortion of lower symmetry was looked for, except any that an order of spins or orbitals brings, so the crystal may be unstable against one.", "The hull is built from a list of measured and predicted phases of these elements, in the same method. Most of those were relaxed by a learned potential and then loosely by DFT, which in a few left the potential's cell as it was.", "In our tests the cohesive energies of 22 transition metals missed by 0.4 eV per atom on average, and a compound carries its elements' errors in proportion.", "The states at the Fermi level are averaged over about 0.1 eV.", "A label such as Rh1 counts that element's sites, in the structure's order.", "The formation energy is relative to hcp Sc (ferromagnetic in r²SCAN, unlike the real metal; the moments lower that metal by about 40 meV per Sc atom), fcc Rh and fcc Al.", "Our list of phases has no other structure of this formula, so none was compared."], "structure": {"cell": {"a": 4.317, "c": 10.598}, "sites": [["Sc", "2d", "1/3", "2/3", 0.17], ["Rh", "2c", 0, 0, 0.2606], ["Rh", "2d", "1/3", "2/3", 0.4231], ["Rh", "2d", "1/3", "2/3", 0.9151], ["Al", "1a", 0, 0, 0], ["Al", "1b", 0, 0, 0.5], ["Al", "2d", "1/3", "2/3", 0.6629]], "relaxed_in": "r²SCAN", "before_relaxation": {"source": "a calculated one from the Alexandria database", "space_group": "P-3m1", "cell": {"a": 4.351, "c": 10.665}, "sites": [["Sc", "2d", "1/3", "2/3", 0.1699], ["Rh", "2c", 0, 0, 0.2609], ["Rh", "2d", "1/3", "2/3", 0.4235], ["Rh", "2d", "1/3", "2/3", 0.9152], ["Al", "1a", 0, 0, 0], ["Al", "1b", 0, 0, 0.5], ["Al", "2d", "1/3", "2/3", 0.6639]]}}, "values": {"formation_energy_eV_per_atom": -1.157, "energy_above_hull_meV_per_atom": 6, "cohesive_energy_eV_per_atom": 5.75, "band_gap_eV": 0.0, "states_at_fermi_level_per_eV_per_atom": 0.17, "unenhanced_sommerfeld_coefficient_mJ_per_K2_per_mol_of_atoms": 0.39, "density_g_per_cm3": 7.92, "volume_Å3_per_atom": 14.25, "magnetic_order": "none", "dimensions_of_bonding": 3, "is_polar": false, "nearest_neighbours_Å": {"Rh–Al": 2.54, "Sc–Rh": 2.65}, "neighbours": {"Sc": "8 Rh at 2.65 to 2.70 Å and 6 Al (3 at 3.06 and 3 at 3.08 Å)", "Rh1": "5 Al (1 at 2.54, 3 at 2.62 and 1 at 2.76 Å), 3 Sc at 2.67 Å and 6 Rh (3 at 3.03 and 3 at 3.11 Å)", "Rh2": "7 Al (1 at 2.54, 3 at 2.62 and 3 at 2.65 Å), 1 Sc at 2.68 Å and 6 Rh (3 at 2.98 and 3 at 3.03 Å)", "Rh3": "4 Al (3 at 2.65 and 1 at 2.67 Å), 4 Sc (3 at 2.65 and 1 at 2.70 Å) and 6 Rh (3 at 3.07 and 3 at 3.11 Å)", "Al1": "8 Rh (6 at 2.65 and 2 at 2.76 Å) and 6 Sc at 3.08 Å", "Al2": "8 Rh (2 at 2.54 and 6 at 2.62 Å) and 6 Al at 3.03 Å", "Al3": "8 Rh at 2.54 to 2.67 Å, 3 Al at 3.03 Å and 3 Sc at 3.06 Å"}, "lowest_mixture_of_other_formulas": [{"formula": "ScRh2Al", "space_group": "Fm-3m", "share_of_atoms": 0.667, "formation_energy_eV_per_atom": -1.161, "structure_is_from": "the Materials Project"}, {"formula": "RhAl", "space_group": "Pm-3m", "share_of_atoms": 0.333, "formation_energy_eV_per_atom": -1.167, "structure_is_from": "the Materials Project"}], "energy_above_that_mixture_meV_per_atom": 6}, "notes_on_the_results": {"notes": ["The relaxed crystal is itself among the listed phases, one from Alexandria.", "No lower state came from starting with parallel spins.", "Its electrons could fill whole bands, but these overlap the next by at least 1.46 eV."]}, "run_times": {"relaxation_and_ground_state": ["The learned potential PET-MAD, first guess at the structure, which DFT may not use (12 atoms): 17 s on 4 vCPUs (AMD EPYC).", "r²SCAN single point, 5 runs (12 atoms): from 9 s (243 k-points, light settings) to 18 s (576 k-points) on 4 vCPUs (AMD EPYC), summing to 68 s.", "r²SCAN relaxation (12 atoms, 243 k-points, 5 steps): 10 s on 16 vCPUs (AMD EPYC).", "r²SCAN single point with band energies (12 atoms, 243 k-points, bands at 139 k-points): 11 s on 16 vCPUs (AMD EPYC).", "Together these used 11 vCPU-minutes."]}}